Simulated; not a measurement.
{"formula": "Ta6S", "space_group": "C2/c", "property": "phonon spectrum", "method": {"name": "harmonic phonons by finite displacements in r²SCAN", "program": "The DFT code for the forces and phonopy 4.13 for the interpolation, with our own scripts for the force constants and sums", "known_error": "In our tests on crystals that r²SCAN makes metals without moments, the entropy at 298 K was typically 2% from the measured one and at worst 13% too low (13 crystals), the highest optical frequency at Γ, without any longitudinal shift, typically 4% and at worst 14% (14), and the zone's boundary wasn't tested."}, "notes": ["The force constants are from frozen waves at 6 distinct wavevectors, on a superlattice that is at least 10 Å across.", "The electrons are smeared by 0.15 eV, which weakens any anomaly that comes from the Fermi surface.", "The sums over the modes are given whether or not the crystal survives to each temperature, and leave out anharmonicity, thermal expansion and the electrons' part.", "The k-points can move a metal's low modes far: in our tests a denser mesh raised one by half in one metal, and made a large imaginary one real in another.", "An instability that the Fermi surface causes between the calculated wavevectors could be missed, as could a weak one to a uniform strain.", "The Debye temperature is that of a Debye spectrum with the same mean frequency, and can lie far from the usual one, which rests on the sound waves.", "The dispersion's lines are in the reciprocal axes of the conventional cell, and run from Γ up to the wave that doubles the primitive cell. A point with * is interpolated, which is least sure for the lowest branches, and can make a real mode imaginary.", "Wavevectors q are in the reciprocal axes of the conventional cell.", "The values leave out spin–orbit coupling."], "structure": {"cell": {"a": 14.2, "b": 5.275, "c": 14.835, "beta": 118.08}, "sites": [["Ta", "8f", 0.0363, 0.1476, 0.1742], ["Ta", "8f", 0.0631, 0.3369, 0.5943], ["Ta", "8f", 0.106, 0.319, 0.8174], ["Ta", "8f", 0.1609, 0.1595, 0.0459], ["Ta", "8f", 0.2111, 0.1478, 0.3969], ["Ta", "8f", 0.2477, 0.4076, 0.2518], ["S", "8f", 0.1089, 0.4138, 0.4565]], "relaxed_in": "r²SCAN", "starting_structure": "a measured one from the Crystallography Open Database"}, "values": {"has_imaginary_modes": false, "highest_frequency_cm-1": 395, "optical_frequencies_at_gamma_cm-1": [46, 61, 63, 67, 87, 90, 91, 94, 94, 98, 98, 99, 100, 101, 102, 102, 102, 106, 107, 109, 111, 113, 115, 115, 115, 119, 119, 121, 125, 127, 128, 128, 132, 134, 135, 135, 136, 136, 137, 139, 139, 141, 144, 144, 145, 146, 147, 148, 148, 150, 151, 153, 155, 159, 159, 162, 163, 168, 169, 172, 174, 181, 182, 182, 182, 196, 199, 245, 247, 295, 300, 303, 304, 356, 356, 356, 357, 389, 390, 393, 393], "frequencies_at_zone_boundary_cm-1": {"q = (0, 0, 1/2)": [28, 28, 34, 34, 58, 58, 78, 78, 83, 83, 92, 92, 98, 98, 99, 99, 100, 100, 104, 104, 109, 109, 112, 112, 113, 113, 118, 118, 119, 119, 121, 121, 127, 127, 130, 130, 134, 134, 136, 136, 137, 137, 139, 139, 143, 143, 146, 146, 146, 146, 150, 150, 152, 152, 154, 154, 158, 158, 162, 162, 166, 166, 174, 174, 180, 180, 183, 183, 197, 197, 246, 246, 296, 296, 304, 304, 356, 356, 357, 357, 390, 390, 393, 393], "q = (1, 0, 0)": [50, 57, 58, 60, 64, 64, 65, 67, 80, 86, 89, 90, 94, 94, 95, 96, 97, 98, 104, 104, 108, 110, 111, 114, 115, 116, 118, 119, 120, 122, 122, 123, 127, 129, 130, 131, 133, 134, 135, 136, 140, 140, 140, 140, 142, 142, 143, 143, 144, 145, 148, 149, 152, 154, 154, 154, 157, 160, 160, 161, 166, 169, 171, 171, 178, 179, 180, 186, 195, 198, 247, 248, 299, 299, 301, 304, 353, 355, 360, 361, 388, 391, 392, 394], "q = (1, 0, 1/2)": [52, 52, 60, 60, 64, 64, 76, 76, 82, 82, 84, 84, 87, 87, 97, 97, 100, 100, 105, 105, 108, 108, 111, 111, 118, 118, 118, 118, 120, 120, 124, 124, 128, 128, 131, 131, 133, 133, 135, 135, 139, 139, 141, 141, 141, 141, 143, 143, 145, 145, 149, 149, 152, 152, 156, 156, 159, 159, 160, 160, 164, 164, 171, 171, 178, 178, 184, 184, 197, 197, 248, 248, 300, 300, 302, 302, 353, 353, 361, 361, 389, 389, 393, 393], "q = (1/2, 1/2, 0)": [60, 63, 69, 71, 74, 75, 78, 82, 83, 84, 88, 89, 93, 94, 94, 96, 99, 101, 101, 103, 104, 105, 108, 109, 110, 113, 113, 115, 117, 119, 120, 121, 122, 124, 126, 129, 129, 130, 133, 134, 136, 136, 138, 138, 140, 142, 144, 145, 146, 148, 149, 151, 153, 156, 158, 160, 165, 166, 169, 171, 171, 173, 174, 174, 184, 184, 185, 186, 202, 202, 204, 204, 298, 300, 304, 307, 357, 359, 359, 362, 392, 392, 394, 395], "q = (1/2, 1/2, 1/2)": [60, 66, 70, 72, 72, 78, 78, 82, 85, 86, 87, 88, 91, 93, 94, 96, 97, 98, 100, 101, 102, 104, 109, 110, 111, 113, 114, 116, 116, 118, 118, 122, 124, 125, 125, 128, 130, 131, 133, 134, 136, 137, 139, 139, 141, 142, 143, 144, 146, 147, 148, 151, 152, 154, 160, 162, 163, 167, 169, 171, 171, 172, 173, 174, 183, 185, 185, 186, 202, 202, 203, 204, 298, 300, 304, 307, 357, 358, 359, 361, 392, 392, 394, 395]}, "dispersion_cm-1": {"(ζ, 0, 0)": {"ζ = 0": [0, 0, 0, 46, 61, 63, 67, 87, 90, 91, 94, 94, 98, 98, 99, 100, 101, 102, 102, 103, 106, 107, 109, 111, 113, 115, 115, 115, 119, 119, 121, 125, 127, 128, 128, 132, 134, 135, 135, 136, 136, 137, 139, 139, 141, 144, 144, 145, 146, 147, 148, 148, 150, 151, 153, 155, 159, 159, 162, 163, 168, 169, 172, 174, 181, 181, 182, 182, 196, 199, 245, 247, 295, 300, 303, 304, 356, 356, 357, 357, 389, 390, 393, 393], "ζ = 1/2*": [30, 30, 52, 52, 60, 73, 73, 80, 82, 82, 85, 90, 91, 91, 97, 99, 100, 101, 105, 105, 108, 110, 112, 112, 113, 114, 118, 118, 118, 121, 121, 122, 127, 129, 131, 133, 133, 135, 135, 136, 138, 138, 138, 140, 142, 143, 143, 145, 147, 148, 148, 151, 151, 153, 154, 155, 157, 158, 160, 163, 163, 167, 172, 173, 178, 180, 183, 184, 195, 198, 247, 247, 296, 300, 303, 304, 354, 355, 359, 360, 389, 390, 393, 393], "ζ = 1": [50, 57, 58, 60, 64, 64, 65, 67, 80, 86, 89, 90, 94, 94, 95, 96, 97, 98, 104, 104, 108, 110, 111, 114, 115, 116, 118, 119, 120, 122, 122, 123, 127, 129, 130, 131, 133, 134, 135, 136, 140, 140, 140, 140, 142, 142, 143, 143, 144, 145, 148, 149, 152, 154, 154, 154, 157, 160, 160, 161, 166, 169, 171, 171, 178, 179, 180, 186, 195, 198, 247, 248, 299, 299, 301, 304, 353, 355, 360, 361, 388, 391, 392, 394]}, "(0, ζ, 0)": {"ζ = 0": [0, 0, 0, 46, 61, 63, 67, 87, 90, 91, 94, 94, 98, 98, 99, 100, 101, 102, 102, 103, 106, 107, 109, 111, 113, 115, 115, 115, 119, 119, 121, 125, 127, 128, 128, 132, 134, 135, 135, 136, 136, 137, 139, 139, 141, 144, 144, 145, 146, 147, 148, 148, 150, 151, 153, 155, 159, 159, 162, 163, 168, 169, 172, 174, 181, 181, 182, 182, 196, 199, 245, 247, 295, 300, 303, 304, 356, 356, 357, 357, 389, 390, 393, 393], "ζ = 1/2*": [56, 70, 70, 73, 75, 77, 78, 80, 84, 84, 87, 89, 90, 92, 93, 96, 97, 100, 101, 102, 103, 105, 108, 108, 111, 114, 115, 116, 118, 119, 119, 121, 122, 123, 126, 129, 129, 133, 134, 135, 136, 136, 138, 139, 141, 142, 143, 144, 148, 149, 150, 152, 152, 154, 157, 159, 162, 169, 169, 170, 170, 171, 175, 175, 184, 184, 184, 186, 202, 203, 204, 204, 298, 299, 305, 306, 357, 358, 359, 361, 392, 392, 393, 395], "ζ = 1": [50, 57, 58, 60, 64, 64, 65, 67, 80, 86, 89, 90, 94, 94, 95, 96, 97, 98, 104, 104, 108, 110, 111, 114, 115, 116, 118, 119, 120, 122, 122, 123, 127, 129, 130, 131, 133, 134, 135, 136, 140, 140, 140, 140, 142, 142, 143, 143, 144, 145, 148, 149, 152, 154, 154, 154, 157, 160, 160, 161, 166, 169, 171, 171, 178, 179, 180, 186, 195, 198, 247, 248, 299, 299, 301, 304, 353, 355, 360, 361, 388, 391, 392, 394]}, "(0, 0, ζ)": {"ζ = 0": [0, 0, 0, 46, 61, 63, 67, 87, 90, 91, 94, 94, 98, 98, 99, 100, 101, 102, 102, 103, 106, 107, 109, 111, 113, 115, 115, 115, 119, 119, 121, 125, 127, 128, 128, 132, 134, 135, 135, 136, 136, 137, 139, 139, 141, 144, 144, 145, 146, 147, 148, 148, 150, 151, 153, 155, 159, 159, 162, 163, 168, 169, 172, 174, 181, 181, 182, 182, 196, 199, 245, 247, 295, 300, 303, 304, 356, 356, 357, 357, 389, 390, 393, 393], "ζ = 1/4*": [14, 17, 30, 40, 49, 71, 73, 82, 85, 88, 91, 94, 98, 98, 99, 100, 100, 101, 103, 103, 108, 108, 111, 112, 112, 114, 116, 118, 119, 120, 121, 123, 126, 128, 129, 131, 133, 134, 135, 136, 137, 137, 139, 141, 142, 144, 144, 145, 147, 148, 149, 149, 149, 151, 152, 156, 158, 158, 161, 164, 166, 168, 173, 174, 181, 181, 182, 183, 196, 198, 246, 247, 295, 298, 304, 304, 356, 356, 357, 357, 389, 390, 393, 393], "ζ = 1/2": [28, 28, 34, 34, 58, 58, 78, 78, 83, 83, 92, 92, 98, 98, 99, 99, 100, 100, 104, 104, 109, 109, 112, 112, 113, 113, 118, 118, 119, 119, 121, 121, 127, 127, 130, 130, 134, 134, 136, 136, 137, 137, 139, 139, 143, 143, 146, 146, 146, 146, 150, 150, 152, 152, 154, 154, 158, 158, 162, 162, 166, 166, 174, 174, 180, 180, 183, 183, 197, 197, 246, 246, 296, 296, 304, 304, 356, 356, 357, 357, 390, 390, 393, 393]}}, "density_of_states": {"bin_width_cm-1": 20, "percent_of_modes": [0, 1, 2, 6, 12, 14, 17, 16, 10, 6, 1, 1, 1, 0, 2, 3, 0, 4, 1, 5]}, "mean_frequency_cm-1": 161, "mean_frequency_by_element_cm-1": {"Ta": 133, "S": 329}, "debye_temperature_of_the_mean_frequency_K": 309, "widest_gap_cm-1": 47, "branch_groups": [{"branches": 72, "range_cm-1": [0, 248], "kinetic_energy_percent": {"Ta": 98}}, {"branches": 4, "range_cm-1": [295, 307], "kinetic_energy_percent": {"S": 87, "Ta": 13}}, {"branches": 4, "range_cm-1": [353, 362], "kinetic_energy_percent": {"S": 91}}, {"branches": 4, "range_cm-1": [388, 395], "kinetic_energy_percent": {"S": 93}}], "zero_point_energy_meV_per_atom": 29.9, "vibrational_free_energy_meV_per_atom": {"50 K": 29, "100 K": 25, "200 K": 5, "298 K": -27, "600 K": -166, "1000 K": -409}, "vibrational_entropy_J_per_K_mol_atoms": {"50 K": 3.7, "100 K": 12.4, "200 K": 26.0, "298 K": 35.1, "600 K": 52.0, "1000 K": 64.6}, "isochoric_heat_capacity_J_per_K_mol_atoms": {"50 K": 8.2, "100 K": 16.6, "200 K": 21.9, "298 K": 23.5, "600 K": 24.6, "1000 K": 24.8}, "isochoric_specific_heat_at_298_K_J_per_g_K": 0.147, "mean_on_site_force_constant_N_per_m": {"Ta": 212, "S": 216}, "rms_displacement_along_one_axis_at_298_K_Å": {"Ta": 0.061, "S": 0.068}, "rms_displacement_along_one_axis_at_0_K_Å": {"Ta": 0.028, "S": 0.043}, "rms_displacement_by_axis_at_298_K_Å": {"Ta": {"a": 0.06, "b": 0.064, "c": 0.06}, "S": {"a": 0.066, "b": 0.077, "c": 0.062}}}, "ground_state": {"method": "r²SCAN", "program": "dft", "energy_above_hull_meV_per_atom": 0, "magnetic_order": "none"}, "notes_on_the_results": {"notes": ["The zone's boundary is listed only where a wave doubles the cell. The softest mode there has 97% of its kinetic energy on Ta, and moves the atoms mostly along b. Ta moves furthest."]}, "run_times": {"this_property": ["r²SCAN single point, 190 runs: from 33 s (28 atoms, 120 k-points) to 2.9 min (56 atoms, 60 k-points) on 16 vCPUs, summing to 6.1 h.", "phonopy, phonon spectrum and thermal properties from given force constants (28 atoms): 4 s on 4 vCPUs (AMD EPYC).", "phonopy, phonon density of states from given force constants (28 atoms): 3 s on 4 vCPUs (AMD EPYC).", "phonopy, phonon dispersion from given force constants (28 atoms): 2 s on 4 vCPUs (AMD EPYC).", "Together these used 97 vCPU-hours."]}}